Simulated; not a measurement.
{"formula": "Ba3ThF10", "space_group": "Cmcm", "property": "refractive index and optical absorption", "method": {"name": "r²SCAN by independent particles, moved to HSE06's gap, without excitons, local fields, phonons or spin–orbit coupling", "program": "dft", "known_error": "In our tests on 54 crystals with direct gaps over 1.2 eV, it missed the refractive index measured below the gap by 3% on average, while Abbe numbers were about a quarter too high, and absorption near the edge was often only half the measured."}, "notes": ["The onsets rest on HSE06's gap, which is too narrow in such halides, and leave out excitons, which lower a real edge and so take back part of that error. In our tests on five, that gap lay from 1.5 eV under the measured edge of absorption to 0.3 above it.", "The remaining notes are on the crystal's structure and ground state.", "The gap of a halide in r²SCAN is typically 25 to 35% too narrow, by our tests.", "With spin–orbit coupling a gap in r²SCAN is usually too narrow, so it needn't be nearer the real one than the gap without."], "caution": "Some of these results are doubtful; see the notes after them.", "values": {"refractive_index_at_long_wavelengths": 1.54, "electronic_permittivity": 2.38, "refractive_index_at_589_nm": 1.55, "refractive_index_at_589_nm_by_polarisation": {"along a": 1.55, "along b": 1.54, "along c": 1.56}, "birefringence_at_long_wavelengths": 0.014, "birefringence_at_589_nm": 0.014, "abbe_number": 90, "onset_of_direct_absorption_at_1_per_μm_eV": 8.92, "onset_above_band_gap_eV": 0.13, "onset_of_direct_absorption_at_10_per_μm_eV": 9.37, "direct_absorption_at_589_nm_per_μm": 0, "efficiency_of_an_ideal_solar_cell_0.5_μm_thick_by_direct_absorption_percent": 0.0}, "structure": {"cell": {"a": 11.149, "b": 13.561, "c": 6.36}, "sites": [["Ba", "4c", 0, 0.1082, 0.25], ["Ba", "8g", 0.218, 0.3918, 0.25], ["Th", "4c", 0, 0.6804, 0.25], ["F", "8e", 0.1353, 0, 0], ["F", "8f", 0, 0.4022, 0.0564], ["F", "8g", 0.1743, 0.5881, 0.25], ["F", "16h", 0.1246, 0.2239, 0.5264]], "relaxed_in": "r²SCAN", "starting_structure": "a guess, made by putting other elements into another crystal's structure, and relaxing or resizing it with learned potentials"}, "ground_state": {"method": "r²SCAN", "program": "dft", "energy_above_hull_meV_per_atom": 0, "magnetic_order": "none"}, "notes_on_the_results": {"notes": ["Every transition is moved up by 1.37 eV, which makes the least direct gap 8.79 eV, as in HSE06. That is also its band gap.", "The transition across r²SCAN's least direct gap, at Γ, is forbidden or nearly so: its Kane energy 2|p|²/m is under 0.01 eV. The first transition at that point whose mean Kane energy is 1 eV or more lies 0.20 eV higher.", "Some polarisation reaches 1 per μm at 8.86 eV, and at 9.11 eV all of them do, a spread of 0.25 eV. By axis, it is first reached at 9.00 eV along a, 9.11 eV along b and 8.86 eV along c.", "Up to 16 eV, the mean ε₂, smoothed by 0.1 eV, has peaks of 3.3 at 12.0 eV and 2.3 at 15.0 eV.", "Spin–orbit coupling, which is left out, narrows the least direct gap by 0.19 eV, and may move the onsets by as much."]}, "run_times": {"this_property": ["HSE06 single point with band energies (28 atoms, 3×3×3 k-mesh, bands at 6 k-points): 53 s on 16 vCPUs (Intel Xeon).", "r²SCAN single point with independent-particle optics (28 atoms, 48 k-points, 12-point k-mesh for the optics, 277 bands, k·p interpolation between the k-points): 6.0 min on 4 vCPUs (Intel Xeon).", "r²SCAN single point with independent-particle optics (28 atoms, 48 k-points, 1 k-point for the optics, 124 empty bands): 85 s on 4 vCPUs (Intel Xeon).", "Together these used 44 vCPU-minutes."]}}